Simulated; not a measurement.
{"formula": "SrIrPdGaSn", "space_group": "P4/nmm", "property": "electric field gradients and quadrupole couplings", "method": {"name": "r²SCAN", "program": "our DFT code", "known_error": "These runs use's own PAW data, which differ from the ground state's."}, "notes": ["The gradients are for atoms at rest. Vzz is the tensor's principal value of largest size. A coupling is the size of eQVzz/h, for the isotope's tabulated quadrupole moment Q (Stone, IAEA, INDC(NDS)-0833, 2021).", "Spin–orbit coupling is left out, which can move the gradients at and beside Ir and Sn. In our tests it moved some heavy elements' by next to nothing, and Bi's in Bi₂Se₃ by over half."], "caution": "Some of these results are doubtful; see the notes after them.", "values": {"sites": {"Sr": {"Vzz_1e21_V_per_m2": -0.41, "asymmetry": 0.0, "isotope": "87Sr", "quadrupole_coupling_size_MHz": 3.04, "highest_NQR_line_MHz": 0.507}, "Ir": {"Vzz_1e21_V_per_m2": -5.66, "asymmetry": 0.0, "Vzz_axis": "along c (towards a neighbouring Sn)", "isotope": "191Ir", "quadrupole_coupling_size_MHz": 112, "highest_NQR_line_MHz": 55.8}, "Pd": {"Vzz_1e21_V_per_m2": 4.32, "asymmetry": 0.0, "isotope": "105Pd", "quadrupole_coupling_size_MHz": 69.0, "highest_NQR_line_MHz": 20.7}, "Ga": {"Vzz_1e21_V_per_m2": 5.07, "asymmetry": 0.0, "isotope": "69Ga", "quadrupole_coupling_size_MHz": 21.0, "highest_NQR_line_MHz": 10.5}, "Sn": {"Vzz_1e21_V_per_m2": -5.18, "asymmetry": 0.0}}}, "structure": {"origin_choice": 2, "cell": {"a": 4.565, "c": 10.191}, "sites": [["Sr", "2c", 0.25, 0.25, 0.2585], ["Ir", "2c", 0.25, 0.25, 0.6055], ["Pd", "2a", 0.75, 0.25, 0], ["Ga", "2b", 0.75, 0.25, 0.5], ["Sn", "2c", 0.25, 0.25, 0.8634]], "relaxed_in": "r²SCAN", "starting_structure": "a calculated one from the Open Quantum Materials Database"}, "ground_state": {"method": "r²SCAN", "program": "our DFT code", "energy_above_hull_meV_per_atom": 47, "magnetic_order": "none"}, "notes_on_the_results": {"notes": ["By Löwdin's projections in our DFT code, Ir's d orbitals hold 8.23 electrons, and dxy + dx²−y² − (dxz + dyz)/2 − dz² is −0.02, with z along the axis of Vzz. These counts move charge from anions to cations, so they compare only between sites with like neighbours, and to about 0.03 electron. A positive imbalance makes Vzz more positive, but uneven p orbitals, which aren't counted, often outweigh it.", "The gradient at Pd is what is left of large parts that cancel. In our repeats of gradients over 0.3 × 10²¹ V/m² that passed our other checks, our DFT code's and VASP's sizes differed by over a quarter at 3 of 36 sites of Pd.", "The gradient at Ir is less sure than the known error says.", "At Sr, Pd, Ga and Sn, a coarser mesh of k-points may change the gradient by up to a quarter, or by 0.04 × 10²¹ V/m² where it is small."]}, "run_times": {"this_property": ["Our DFT code, r²SCAN single point with electric field gradients (10 atoms, 1,960 k-points): 60 s on 4 vCPUs (Intel Xeon).", "Our DFT code, r²SCAN single point with electric field gradients on a coarser k-mesh as a check (10 atoms, 968 k-points): 94 s on 4 vCPUs (Intel Xeon).", "Our DFT code, r²SCAN single point (10 atoms, 432 k-points): 31 s on 4 vCPUs (AMD EPYC).", "Together these used 12 vCPU-minutes."]}}